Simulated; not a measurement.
{"formula": "K2WO2(P2O7)", "space_group": "C2/c", "property": "effective masses", "method": {"name": "r²SCAN without spin–orbit coupling or phonons, as the bare bands' conductivity masses, averaged over each edge's carriers at 300 K", "program": "The DFT code and BoltzTraP2 26.3.1"}, "notes": ["A carrier's mass is the harmonic mean over directions.", "The distance to the next band is the least at one k-point, among the states within 0.1 eV of the edge.", "A density-of-states mass gives the effective density of states at 300 K, and can lie under the conductivity mass where a band isn't parabolic.", "Spin–orbit coupling on its heavy atoms can change the masses markedly.", "Values are capped at 50 mₑ. A heavier mass is only rough, and the interpolation's noise can make it far too light.", "Coordinates of k are in the reciprocal axes of the conventional cell.", "The remaining notes are on the crystal's structure and ground state.", "In a wide-gap oxide of Ti, V, Nb, Ta, Mo or W, the gap in r²SCAN is typically 0 to 15% below the measured edge of absorption, by our tests."], "caution": "Some of these results are doubtful; see the notes after them.", "structure": {"cell": {"a": 13.823, "b": 8.046, "c": 15.489, "beta": 98.85}, "sites": [["K", "8f", 0.1467, 0.1612, 0.2384], ["K", "8f", 0.1462, 0.0778, 0.975], ["W", "8f", 0.1148, 0.3536, 0.6359], ["P", "8f", 0.037, 0.3042, 0.4229], ["P", "8f", 0.1282, 0.4159, 0.845], ["O", "8f", 0.0257, 0.1521, 0.3677], ["O", "8f", 0.0365, 0.3187, 0.856], ["O", "8f", 0.0529, 0.4144, 0.0831], ["O", "8f", 0.0719, 0.2534, 0.5193], ["O", "8f", 0.121, 0.478, 0.7488], ["O", "8f", 0.1265, 0.4125, 0.3982], ["O", "8f", 0.1475, 0.1671, 0.687], ["O", "8f", 0.2217, 0.3314, 0.8793], ["O", "8f", 0.226, 0.4255, 0.6129]], "relaxed_in": "r²SCAN", "starting_structure": "a calculated one from the Materials Project"}, "values": {"electron_mass_mₑ": "over 50", "electron_masses_by_direction_mₑ": {"at 7° from [101]": 46, "at 13° from [10−1]": "over 50", "along b": "over 50"}, "electron_density_of_states_mass_mₑ": 19, "effective_density_of_conduction_states_at_300_K_per_cm3": 2.2e+21, "conduction_bottom_at": "zone-boundary point k = (1, 0, 0)", "distance_to_the_next_conduction_band_eV": 0.0, "hole_mass_mₑ": "over 50", "hole_masses_by_direction_mₑ": {"at 11° from the normal to the ab plane": 35, "at 11° from a": "over 50", "along b": "over 50"}, "hole_density_of_states_mass_mₑ": 20, "effective_density_of_valence_states_at_300_K_per_cm3": 2.3e+21, "valence_top_at": "near k = (0.37, 0.09, 0.38)", "distance_to_the_next_valence_band_eV": 0.0}, "ground_state": {"method": "r²SCAN", "program": "dft", "energy_above_hull_meV_per_atom": 0, "magnetic_order": "none"}, "notes_on_the_results": {"notes": ["The conduction band comes within 0.02 eV of its bottom at a point near k = (0.37, 0.09, 0.38) too.", "Electrons, whose edge lies at the zone-boundary point k = (1, 0, 0): 45.8 mₑ at 7° from [101], 110 at 13° from [10−1] and 240 along b, with a harmonic mean of 85. Their band comes within 0.02 eV of that edge at a point near k = (0.37, 0.09, 0.38), where the gap counts as direct. Their density-of-states mass, with all bands and valleys, is 19.5 mₑ. At the edge's own wavevector, the next band lies 0.06 eV higher. Among the states within 0.1 eV of the edge, that vertical distance falls to zero.", "Holes, whose edge lies at a point near k = (0.37, 0.09, 0.38): 34.8 mₑ at 11° from the normal to the ab plane, 66 at 11° from a and 260 along b, with a harmonic mean of 63. Their density-of-states mass, with all bands and valleys, is 20.4 mₑ. At the edge's own wavevector, the next band lies 0.02 eV lower. Among the states within 0.1 eV of the edge, that vertical distance falls to zero.", "With spin–orbit coupling the conduction bottom is at Γ, so the electrons' masses may differ from these.", "The interpolation failed our checks on a uniform k-mesh of 72 points, so these masses are from one of 180, with any finer points near the band edges."], "on_the_method": {"known_error": "We have no test on bands as narrow as its electrons' and holes', whose masses depend strongly on the functional, and whose real carriers often hop as small polarons."}}, "run_times": {"this_property": ["r²SCAN single point with band energies, 12 runs (56 atoms, 15 k-points): from 10 s (bands at 5 k-points) to 2.8 min (bands at 247 k-points) on 16 vCPUs (AMD EPYC), summing to 14 min.", "BoltzTraP2, band interpolation and Boltzmann transport, 2 runs (56 atoms, 24 bands): 4 s (49 irreducible k-points) and 8 s (293 irreducible k-points) on 4 vCPUs.", "Together these used 3.6 vCPU-hours."]}}